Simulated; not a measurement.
{"formula": "MgTiAuIn", "space_group": "P4mm", "property": "Bader charges", "method": {"name": "r²SCAN, with Bader's analysis of the density", "program": "our DFT code", "known_error": "In our tests on over 100 crystals, our DFT code's and VASP's mean charges of an element differed by 0.01 e in the median, and by about 0.3 e at most, in perchlorates, where our DFT code's match a calculation with all the electrons."}, "notes": ["Sites are numbered by element in the order of the structure's list, and are given only where an element's atoms differ by 0.05 e or more.", "A range is over the atoms of one site, which the magnetic order or its distortion makes unlike.", "A Bader charge is not an oxidation state: in a salt it's usually smaller, and in an alloy it also counts how the atoms share the space.", "Our own script averages the atoms' charges, and gives any maximum of the density on a bond between two like atoms of a non-metal or metalloid to those atoms.", "Electrons between the atoms, as in an electride, count as an atom's unless the density has a maximum there.", "The values leave out spin–orbit coupling.", "The remaining notes are on the crystal's structure and ground state.", "r²SCAN can give a metal moments that are too large, or that the real one lacks, and can choose the wrong order."], "caution": "The crystal's structure or ground state is in some doubt; see the notes after the results.", "structure": {"cell": {"a": 3.15, "c": 7.683}, "sites": [["Mg", "1a", 0, 0, 0], ["Ti", "1a", 0, 0, 0.441], ["Au", "1b", 0.5, 0.5, 0.2224], ["In", "1b", 0.5, 0.5, 0.708]], "relaxed_in": "r²SCAN", "starting_structure": "a calculated one from the Alexandria database"}, "values": {"mean_charges_e": {"Mg": 1.56, "Ti": 1.21, "Au": -1.75, "In": -1.01}, "charges_of_unlike_sites_e": {"Au": {"from": -1.78, "to": -1.72}}, "mean_basin_volumes_Å3": {"Mg": 6.4, "Ti": 12.2, "Au": 27.9, "In": 29.7}}, "ground_state": {"method": "r²SCAN", "program": "our DFT code", "energy_above_hull_meV_per_atom": 73, "magnetic_order": "antiferromagnetic", "kind_of_order_is_decided_in_this_method": false}, "notes_on_the_results": {"notes": ["The remaining notes are on the crystal's structure and ground state.", "The magnetic order is undecided, since the lowest states are too close to rank with confidence.", "In its magnetic order, a distortion shifts atoms by up to 0.08 Å, which is averaged out in the structure that is given."]}, "run_times": {"this_property": ["Our DFT code, r²SCAN single point with Bader charges (16 atoms, 768 k-points, spin-polarised): 2.6 min on 16 vCPUs (AMD EPYC)."]}}